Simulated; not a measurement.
{"title": "The residual resistivity of Ta2N (anti-CdI2 type) with vacancies on sites of N, 3.0 for each 100 of all its sites, which is 9% of its N sites", "composition, at.%": {"Ta": 68.8, "N": 31.2}, "the perfect crystal": "Ta2N (anti-CdI2 type), P-3m1 (164)", "series": ["The residual resistivity of Ta2N (anti-CdI2 type) with vacancies on sites of N", "The residual resistivity of Ta2N (anti-CdI2 type) with defects, about 3 for each 100 of all the crystal's sites", "The residual resistivity of nitrides with vacancies on sites of N, about 3 for each 100 of all the crystal's sites"], "method": "The Kubo–Greenwood formula, summed by our own script on the levels and velocities of plane-wave PAW DFT in VASP 6.6.1, in r²SCAN, PBEsol and LDA, all on structures that PBEsol relaxed at 520 eV on 2×2×2 k-points. Each method has one self-consistent run on each cell, on 8 other inequivalent k-points, at 400 eV, with a Gaussian smearing of 0.1 eV and the PBE PAW datasets N and Ta. The runs have no spin, and no moments were tried. A periodic cell conducts perfectly by itself, so each one's conductivity, as a mean over directions, was summed with an added scattering rate η of 0.1 to 0.5 eV (a Lorentzian's half width), and fitted to 1/(ρ + aη) + cη. The result is the cells' mean ρ, and the extrapolation is our own. The atoms are at rest, so it leaves out phonons, as well as grain boundaries, surfaces, spin–orbit coupling and localisation beyond the cell.", "structures found by": "Three supercells of different shapes each had 132 Ta and 66 N sites. In each, 6 random N atoms were taken out. Each cell was shaken and relaxed on the learned potential PET-MAD, and PBEsol then relaxed its atoms and its cell. The disorder is frozen in, and wasn't annealed. We didn't calculate whether the crystal would hold so much, or would hold it in this form, so a real film may instead have other defects, clusters or a second phase.", "our tests": "We compared about 680 of our results with about 3 defects for each 100 sites, in PBEsol, with the dilute limit by another method and program, which they needn't match exactly. In hosts with ample carriers, about 530 defects with no spin gave a median of 0.99 times that limit, with four fifths between 0.78 and 1.22 times, and all between 0.3 and 2.5. Another 70 weak scatterers, whose limit is under 5 µΩ·cm, gave 0.8 to 2.3 times, and 34 that were run with spin 0.2 to 1.9. In semimetals and other hosts with few carriers, 46 gave 0.1 to 3.3 times. That leaves out the cases that we call unresolved and ten whose guests lay in another place, and no larger amount was compared. The functionals share these errors, so their spread is no bound on them.", "lab check": "This method narrowly passed its lab check on crystals. r²SCAN (or PBEsol, for three with moments) was off by a factor of 1.32 on average, where our limit for passing is 1.35, against the measured residual resistivities of 21 crystals with 2 to 26% of vacancies or solutes. It gave 0.6 to 1.3 times the measured value, but 3.5 times for one nitride whose perfect crystal is unstable. It put in the right order all ten pairs that differ only in amount, and whose measured values differ by over 20%. None had interstitials or exchanged atoms, and none was of NiAl, TiN, Ru, Mo, Rh or Ir.", "doubts": ["Some of these results are doubtful; see the notes after them."], "results": {"r²SCAN": {"the residual resistivity, in µΩ·cm": 48.0, "the same from each cell alone, µΩ·cm": [33.4, 59.9, 50.6], "the same from η of 0.2 to 0.6 eV, µΩ·cm": 53.4, "the same for the perfect crystal, which should give zero, µΩ·cm": 1.1, "states at the Fermi level, per eV and atom": 0.43, "the perfect crystal's states there": 0.37}, "PBEsol": {"the residual resistivity, in µΩ·cm": 49.7, "the same from each cell alone, µΩ·cm": [35.2, 60.0, 54.0], "the same from η of 0.2 to 0.6 eV, µΩ·cm": 55.5, "the same for the perfect crystal, which should give zero, µΩ·cm": 1.0, "states at the Fermi level, per eV and atom": 0.44, "the perfect crystal's states there": 0.37}, "LDA": {"the residual resistivity, in µΩ·cm": 49.8, "the same from each cell alone, µΩ·cm": [35.1, 60.0, 54.4], "the same from η of 0.2 to 0.6 eV, µΩ·cm": 55.7, "the same for the perfect crystal, which should give zero, µΩ·cm": 1.0, "states at the Fermi level, per eV and atom": 0.45, "the perfect crystal's states there": 0.38}}, "the methods' range, as % of their mean": 4, "the resistivity over the number of defects for each 100 of all the sites, µΩ·cm": {"r²SCAN": 16, "PBEsol": 16, "LDA": 16}, "each element's rough share of the states at the Fermi level within the atoms' spheres, in r²SCAN, %": {"Ta": 96, "N": 4}, "the relaxed cells, in PBEsol": {"density, g/cm³": 15.8, "the perfect crystal's density, g/cm³": 15.8, "swelling over the perfect crystal with as many sites, % by volume (unsure by 0.5 points or more)": -0.7, "the largest principal strain of any cell against the perfect crystal, at equal volumes, % (unsure by up to 2 points)": 1.1, "rms move of the atoms from their sites, Å": 0.04, "shortest and typical distance from an atom of the first element to the nearest of the second, Å": {"N–N": [3.01, 3.05], "N–Ta": [2.12, 2.15], "Ta–Ta": [2.8, 2.94]}}, "the first cell": {"vectors, Å": [[6.11, -5.314, 9.7], [9.209, 10.705, 0.013], [-7.548, 7.932, 9.633]], "atoms, Å": [["N", 15.26, 5.41, 9.7], ["N", -1.46, 2.62, 9.68], ["N", -1.46, 2.61, 14.48], ["N", -3.0, 5.29, 9.66], ["N", -3.04, 5.31, 14.49], ["N", -4.52, 7.95, 9.63], ["N", 4.56, -2.65, 9.68], ["N", 2.98, 0.03, 4.86], ["N", 3.08, 0.01, 9.67], ["N", 3.15, -0.03, 14.5], ["N", 1.52, 2.7, 4.85], ["N", 1.58, 2.65, 9.68], ["N", 1.6, 2.62, 14.49], ["N", 0.06, 5.35, 4.83], ["N", 0.06, 5.31, 9.68], ["N", 0.06, 5.29, 14.49], ["N", -1.46, 7.97, 9.66], ["N", -1.47, 7.95, 14.5], ["N", -2.96, 10.62, 9.63], ["N", 7.63, -2.64, 9.68], ["N", 6.13, 0.02, 9.67], ["N", 4.58, 2.68, 4.86], ["N", 4.63, 2.68, 9.68], ["N", 4.66, 2.67, 14.51], ["N", 3.09, 5.33, 4.84], ["N", 3.12, 5.32, 9.69], ["N", 3.14, 5.32, 14.5], ["N", 1.61, 7.99, 4.82], ["N", 1.6, 7.98, 9.69], ["N", 1.62, 7.97, 14.5], ["N", 0.1, 10.63, 9.66], ["N", -1.41, 13.3, 9.64], ["N", 9.2, 0.04, 9.68], ["N", 7.65, 2.69, 4.86], ["N", 7.68, 2.68, 9.68], ["N", 6.13, 5.32, 4.86], ["N", 6.19, 5.33, 9.69], ["N", 6.24, 5.35, 14.5], ["N", 4.65, 7.96, 4.85], ["N", 4.67, 7.99, 9.7], ["N", 4.71, 8.0, 14.51], ["N", 3.21, 10.62, 4.82], ["N", 3.16, 10.66, 9.68], ["N", 3.16, 10.66, 14.51], ["N", 1.64, 13.32, 9.65], ["N", 0.1, 16.0, 9.64], ["N", 10.73, 2.71, 9.69], ["N", 9.16, 5.4, 4.87], ["N", 9.24, 5.35, 9.68], ["N", 7.74, 8.0, 9.7], ["N", 7.83, 7.98, 14.5], ["N", 6.23, 10.65, 9.7], ["N", 6.25, 10.65, 14.51], ["N", 4.69, 13.32, 9.68], ["N", 4.66, 13.35, 14.51], ["N", 3.15, 15.99, 9.65], ["N", 10.63, 8.11, 4.86], ["N", 10.76, 8.02, 9.68], ["N", 9.27, 10.67, 9.69], ["N", 9.33, 10.61, 14.5], ["Ta", -0.05, 1.8, 1.21], ["Ta", 1.54, 0.99, 3.57], ["Ta", -1.46, 4.49, 6.09], ["Ta", 0.06, 3.53, 8.45], ["Ta", -1.47, 4.41, 10.91], ["Ta", 0.07, 3.51, 13.27], ["Ta", -1.5, 4.39, 15.72], ["Ta", 0.08, 3.53, 18.08], ["Ta", -3.01, 7.07, 10.89], ["Ta", -1.48, 6.18, 13.27], ["Ta", 4.5, -0.86, 6.08], ["Ta", 6.12, -1.74, 8.44], ["Ta", -4.51, 9.73, 10.85], ["Ta", 4.57, 0.92, 3.62], ["Ta", 4.6, -0.85, 10.92], ["Ta", 0.08, 3.61, 3.56], ["Ta", 2.99, 1.78, 6.08], ["Ta", 4.61, 0.91, 8.44], ["Ta", 3.11, 1.78, 10.92], ["Ta", 4.66, 0.9, 13.28], ["Ta", 3.13, 1.79, 15.75], ["Ta", -1.45, 6.19, 8.44], ["Ta", 1.54, 4.45, 6.08], ["Ta", 3.1, 3.56, 8.45], ["Ta", 1.59, 4.43, 10.92], ["Ta", 3.13, 3.54, 13.28], ["Ta", 1.6, 4.41, 15.73], ["Ta", -2.96, 8.85, 8.41], ["Ta", 0.06, 7.13, 6.07], ["Ta", 1.6, 6.21, 8.46], ["Ta", 0.06, 7.09, 10.91], ["Ta", 1.61, 6.2, 13.28], ["Ta", 0.07, 7.06, 15.71], ["Ta", 1.64, 6.19, 18.08], ["Ta", -1.45, 9.74, 10.89], ["Ta", 0.09, 8.84, 13.27], ["Ta", 6.11, 1.78, 6.08], ["Ta", 7.67, 0.91, 8.44], ["Ta", 4.6, 4.46, 1.22], ["Ta", 6.12, 3.55, 3.61], ["Ta", 7.65, -0.87, 10.9], ["Ta", 3.09, 3.59, 3.59], ["Ta", 6.16, 1.78, 10.92], ["Ta", 1.6, 6.25, 3.59], ["Ta", 4.59, 4.41, 6.09], ["Ta", 6.16, 3.57, 8.45], ["Ta", 4.65, 4.44, 10.92], ["Ta", 6.21, 3.58, 13.29], ["Ta", 4.67, 4.45, 15.74], ["Ta", 0.09, 8.86, 8.44], ["Ta", 3.08, 7.07, 6.09], ["Ta", 4.66, 6.23, 8.46], ["Ta", 3.12, 7.09, 10.92], ["Ta", 4.7, 6.22, 13.28], ["Ta", 3.16, 7.09, 15.73], ["Ta", -1.41, 11.52, 8.4], ["Ta", 1.61, 9.74, 6.07], ["Ta", 3.15, 8.88, 8.47], ["Ta", 1.61, 9.76, 10.91], ["Ta", 3.17, 8.88, 13.28], ["Ta", 1.63, 9.74, 15.72], ["Ta", 3.18, 8.86, 18.09], ["Ta", 0.1, 12.42, 10.88], ["Ta", 1.63, 11.52, 13.26], ["Ta", 6.12, 7.16, 1.23], ["Ta", 7.63, 6.19, 3.6], ["Ta", 9.19, 1.78, 10.92], ["Ta", 4.64, 6.2, 3.6], ["Ta", 7.66, 4.48, 6.09], ["Ta", 9.22, 3.59, 8.45], ["Ta", 7.7, 4.44, 10.93], ["Ta", 3.2, 8.86, 3.59], ["Ta", 6.1, 7.07, 6.12], ["Ta", 7.72, 6.23, 8.46], ["Ta", 6.19, 7.1, 10.93], ["Ta", 7.85, 6.21, 13.29], ["Ta", 6.24, 7.1, 15.74], ["Ta", 1.65, 11.53, 8.43], ["Ta", 4.62, 9.7, 6.11], ["Ta", 6.22, 8.88, 8.46], ["Ta", 4.67, 9.76, 10.93], ["Ta", 6.29, 8.87, 13.29], ["Ta", 4.71, 9.77, 15.73], ["Ta", 0.12, 14.19, 8.4], ["Ta", 3.19, 12.35, 6.07], ["Ta", 4.72, 11.53, 8.45], ["Ta", 3.15, 12.43, 10.91], ["Ta", 4.69, 11.56, 13.29], ["Ta", 3.14, 12.46, 15.73], ["Ta", 12.25, 3.6, 8.45], ["Ta", 1.6, 15.11, 10.86], ["Ta", 3.11, 14.23, 13.27], ["Ta", 7.54, 9.9, 1.24], ["Ta", 9.19, 8.9, 3.49], ["Ta", 10.72, 4.46, 10.96], ["Ta", 6.34, 8.75, 3.72], ["Ta", 9.01, 7.28, 6.03], ["Ta", 10.8, 6.22, 8.45], ["Ta", 9.26, 7.1, 10.91], ["Ta", 5.02, 11.33, 3.65], ["Ta", 7.41, 10.01, 6.05], ["Ta", 9.26, 8.89, 8.45], ["Ta", 7.74, 9.77, 10.93], ["Ta", 9.51, 8.77, 13.32], ["Ta", 7.81, 9.74, 15.73], ["Ta", 3.18, 14.2, 8.42], ["Ta", 6.03, 12.56, 6.06], ["Ta", 7.77, 11.54, 8.46], ["Ta", 6.21, 12.44, 10.92], ["Ta", 7.79, 11.52, 13.29], ["Ta", 6.21, 12.44, 15.71], ["Ta", 7.72, 11.57, 18.11], ["Ta", 4.76, 15.12, 6.08], ["Ta", -2.97, 3.51, 8.44], ["Ta", 4.67, 15.11, 10.91], ["Ta", 6.2, 14.23, 13.29], ["Ta", 12.14, 7.22, 6.08], ["Ta", 13.76, 6.29, 8.45], ["Ta", -6.09, 7.08, 10.86], ["Ta", -4.57, 6.22, 13.25], ["Ta", 12.25, 7.21, 10.95], ["Ta", 7.96, 11.43, 3.66], ["Ta", 1.23, -0.74, 6.0], ["Ta", 3.07, -1.78, 8.43], ["Ta", 10.78, 9.82, 10.92], ["Ta", 3.34, -1.92, 13.33], ["Ta", -0.18, 1.91, 6.02], ["Ta", 1.57, 0.88, 8.43], ["Ta", 0.06, 1.75, 10.91], ["Ta", 1.64, 0.8, 13.27], ["Ta", 0.08, 1.72, 15.72], ["Ta", -4.51, 6.18, 8.41]]}, "notes_on_the_results": {"doubts": ["In r²SCAN, PBEsol and LDA the cells differ so much that the value is over 15% unsure."]}, "run_times": ["relaxations with the learned potential PET-MAD, and not DFT, 4 runs (192 to 198 atoms): 34 to 39 s each on 4 vCPUs (Intel Xeon).", "PBEsol relaxation, in VASP, 5 runs (192 to 198 atoms): 1,706 to 9,309 s each on 32 vCPUs (AMD EPYC, Intel Xeon).", "r²SCAN single point with optical matrix elements, in VASP, 6 runs (192 to 198 atoms): 1,182 to 2,343 s each on 32 vCPUs (AMD EPYC, Intel Xeon).", "PBEsol single point with optical matrix elements, in VASP, 6 runs (192 to 198 atoms): 949 to 1,609 s each on 32 vCPUs (AMD EPYC, Intel Xeon).", "LDA single point with optical matrix elements, in VASP, 6 runs (192 to 198 atoms): 1,019 to 1,810 s each on 32 vCPUs (AMD EPYC)."]}